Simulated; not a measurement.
{"formula": "RbLaSiS4", "space_group": "Pnma", "property": "vacancy", "of": {"defect": "S vacancy", "site": ["S", "4c", 0.3345, 0.25, 0.4583], "charge": 0}, "method": {"name": "r²SCAN+rVV10 supercell, relaxed in a fixed cell", "program": "dft", "known_error": "In 25 pure metals the vacancy's energy was 0.3 eV from the measured one on average and up to 1.1 eV off, and five vacancies other than O's in compounds with a gap were 0.2 to 1.1 eV too low; no alloy or metallic compound was checked, and of magnetic compounds only two oxides, whose O vacancies were 0.3 and 0.9 eV too high."}, "notes": ["It is in a supercell of 112 atoms that repeats every 13.2 Å.", "In the compound the chemical potential of S is at most its element's, and wherever it is lower, the vacancy costs less by as much.", "Only the neutral defect was calculated, though in a crystal with a gap a charged one may cost less.", "An element's sites are numbered in the order in which the structure lists them.", "The remaining notes are on the crystal's structure and ground state.", "The gap in r²SCAN+rVV10 is typically 20 to 30% too narrow, by our tests."], "values": {"formation_energy_with_its_atom_put_in_its_element_eV": 2.95, "the_same_with_no_atom_moved_eV": 3.36, "element_as": "orthorhombic S₈ (space group Fddd)", "change_of_net_moment_muB": 0.0}, "structure": {"cell": {"a": 17.106, "b": 6.624, "c": 6.523}, "sites": [["Rb", "4c", 0.216, 0.25, 0.0245], ["La", "4c", 0.4753, 0.25, 0.2117], ["Si", "4c", 0.4081, 0.25, 0.7154], ["S", "4c", 0.0292, 0.25, 0.8644], ["S", "4c", 0.3345, 0.25, 0.4583], ["S", "8d", 0.1112, 0.0021, 0.4097]], "relaxed_in": "r²SCAN+rVV10", "starting_structure": "a calculated one from the Materials Project"}, "ground_state": {"method": "r²SCAN+rVV10", "program": "dft", "energy_above_hull_meV_per_atom": 0, "magnetic_order": "none"}, "notes_on_the_results": {"notes": ["Of the sites that DFT relaxed, the cheapest is S2.", "Relaxing moves the nearest atom, Si, by 0.19 Å inwards.", "The crystal's gap in r²SCAN+rVV10 is 3.12 eV, and the vacancy leaves 2.0 electrons in it, about 0.7 eV above the valence band.", "A learned potential (PET-OMat) gave DFT its first guesses. It finds the crystal itself ready to distort, which may be its own error, so it didn't look for other minima, and one may be lower. Also relaxed: S3, 0.04 eV higher (its largest move is Si's 0.41 Å, its shortest new contact is La–Si at 3.30 Å and its highest filled level lies about 0.8 eV above the valence band); S1, 0.17 eV higher (its largest move is Si's 0.42 Å and its highest filled level lies about 0.8 eV above the valence band)."]}, "run_times": {"this_property": ["The learned potential PET-OMat, relaxations of a supercell with a vacancy (111 atoms, 3 defect positions): 76 s on 16 vCPUs (Intel Xeon).", "r²SCAN+rVV10 relaxation in a fixed cell, 6 runs (4 k-points): from 47 s (111 atoms, 6 steps) to 1.9 min (111 atoms, 10 steps) on 16 vCPUs, summing to 7.3 min.", "r²SCAN+rVV10 single point, 15 runs (111 atoms): from 25 s (4 k-points) to 76 s (4 k-points, spin-polarised) on 16 vCPUs, summing to 12 min.", "r²SCAN+rVV10 single point, 2 runs (28 atoms): 11 s (16 k-points) and 15 s (24 k-points) on 4 vCPUs (AMD EPYC).", "Together these used 5.5 vCPU-hours.", "Its runs, timed or not, include those on the perfect crystal, but not any shared ones behind its element's energy."]}}